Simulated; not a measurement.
{"formula": "Al8C3N4", "space_group": "R-3m", "property": "vacancy", "of": {"defect": "N vacancy", "site": ["N", "6c", 0, 0, 0.0958], "charge": 0}, "method": {"name": "r²SCAN supercell, relaxed in a fixed cell", "program": "dft", "known_error": "In 25 pure metals the vacancy's energy was 0.3 eV from the measured one on average and up to 1.1 eV off; no alloy or metallic compound was checked, and of magnetic compounds only two oxides, whose O vacancies were 0.3 and 0.9 eV too high."}, "notes": ["It is in a supercell of 105 atoms that repeats every 8.5 Å.", "Its cell was run without spin, so no moment was looked for.", "In the compound the chemical potential of N is at most its element's, and wherever it is lower, the vacancy costs less by as much.", "An element's sites are numbered in the order in which the structure lists them."], "structure": {"cell": {"a": 3.213, "c": 55.348}, "sites": [["Al", "6c", 0, 0, 0.0627], ["Al", "6c", 0, 0, 0.1501], ["Al", "6c", 0, 0, 0.2252], ["Al", "6c", 0, 0, 0.3158], ["C", "3a", 0, 0, 0], ["C", "6c", 0, 0, 0.1901], ["N", "6c", 0, 0, 0.0958], ["N", "6c", 0, 0, 0.2826]], "relaxed_in": "r²SCAN", "starting_structure": "a measured one from the Crystallography Open Database"}, "values": {"formation_energy_with_its_atom_put_in_its_element_eV": 4.4, "the_same_with_no_atom_moved_eV": 4.95, "element_as": "N₂ molecules", "change_of_net_moment_muB": null}, "ground_state": {"method": "r²SCAN", "program": "dft", "energy_above_hull_meV_per_atom": 116, "magnetic_order": "none"}, "notes_on_the_results": {"notes": ["Of the sites that DFT relaxed, the cheapest is N1.", "Relaxing moves the nearest atoms: 4 Al by between 0.11 Å inwards and 0.20 Å outwards.", "A learned potential (PET-OMat) gave DFT its first guesses, and found no other low minimum by pushing the atoms around this vacancy. Also relaxed: N2, 0.81 eV higher (its largest move is Al's 0.50 Å). That comparison is only on the relaxation's coarser k-points."]}, "run_times": {"this_property": ["The learned potential PET-OMat, relaxations of a supercell with a vacancy (104 atoms, 2 defect positions): 53 s on 16 vCPUs (Intel Xeon).", "r²SCAN relaxation in a fixed cell, 4 runs (24 k-points): from 78 s (105 atoms, 5 steps) to 4.4 min (104 atoms, 14 steps) on 16 vCPUs (AMD EPYC), summing to 11 min.", "r²SCAN single point, 4 runs: from 22 s (15 atoms, 1,029 k-points) to 7.5 min (104 atoms, 147 k-points) on 16 vCPUs (AMD EPYC), summing to 9.8 min.", "r²SCAN single point (15 atoms, 168 k-points): 13 s on 4 vCPUs (AMD EPYC).", "Together these used 5.7 vCPU-hours.", "Its runs, timed or not, include those on the perfect crystal, but not any shared ones behind its element's energy."]}}